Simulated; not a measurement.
{"formula": "C7H5LaO7S", "space_group": "P-1", "property": "band gap", "method": {"name": "HSE06, without phonons or spin–orbit coupling, but for the values that name the coupling", "program": "dft"}, "notes": ["Coordinates of k are in the reciprocal axes of the conventional cell."], "values": {"band_gap_eV": 4.25, "gap_type": "direct", "valence_top_at": "zone-boundary point k = (0.5, 0, −0.5)", "conduction_bottom_at": "zone-boundary point k = (0.5, 0, −0.5)", "least_direct_gap_eV": 4.25, "band_gap_with_spin_orbit_eV": 4.26}, "structure": {"cell": {"a": 6.189, "b": 8.116, "c": 9.876, "alpha": 111.6, "beta": 93.8, "gamma": 93.27}, "sites": [["La", "2i", 0.2391, 0.3524, 0.044], ["H", "2i", 0.3184, 0.9284, 0.6044], ["H", "2i", 0.3267, 0.3293, 0.4507], ["H", "2i", 0.3262, 0.8132, 0.334], ["H", "2i", 0.31, 0.7901, 0.9344], ["H", "2i", 0.4067, 0.9283, 0.0837], ["C", "2i", 0.0042, 0.194, 0.4074], ["C", "2i", 0.0066, 0.6788, 0.2887], ["C", "2i", 0.1805, 0.8469, 0.533], ["C", "2i", 0.1818, 0.3562, 0.6478], ["C", "2i", 0.1835, 0.2966, 0.4967], ["C", "2i", 0.1849, 0.7834, 0.3831], ["C", "2i", 0.3836, 0.4485, 0.7389], ["O", "2i", 0.0214, 0.6112, 0.1457], ["O", "2i", 0.0732, 0.7401, 0.8303], ["O", "2i", 0.1321, 0.0453, 0.8457], ["O", "2i", 0.2359, 0.1045, 0.1839], ["O", "2i", 0.4245, 0.4255, 0.8603], ["O", "2i", 0.4378, 0.8202, 0.0058], ["O", "2i", 0.4821, 0.4598, 0.2987], ["S", "2i", 0.0097, 0.1198, 0.2184]], "relaxed_in": "r²SCAN+rVV10", "starting_structure": "a measured one from the Crystallography Open Database"}, "ground_state": {"method": "r²SCAN+rVV10", "program": "dft", "energy_above_hull_meV_per_atom": 159, "band_gap_eV": 3.42, "magnetic_order": "none"}, "notes_on_the_results": {"notes": ["The gap with spin–orbit coupling is HSE06's, plus the 0.01 eV that the coupling adds to the gap in r²SCAN on this structure."], "on_the_method": {"known_error": "In our tests on crystals other than halides to which it gave 4 to 6 eV, HSE06 missed 14 measured band gaps by 0.4 eV on average, nearly always too narrow, and 28 edges of absorption by as much, either way."}}, "run_times": {"this_property": ["HSE06 single point with band energies (42 atoms, 18 k-points, bands at 7 k-points): 48 s on 16 vCPUs (AMD EPYC).", "r²SCAN single point, 2 runs (42 atoms): 9 s (24 k-points) and 31 s (96 k-points) on 16 vCPUs (AMD EPYC).", "r²SCAN single point with band energies, 2 runs (42 atoms, 24 k-points): 13 s (bands at 22 k-points) and 28 s (bands at 92 k-points) on 16 vCPUs (AMD EPYC).", "r²SCAN+SOC single point with band energies (42 atoms, 24 k-points, with a search for the band edges over many further k-points): 34 s on 16 vCPUs (AMD EPYC).", "Together these used 43 vCPU-minutes.", "Of these, the runs added for a study of the band edges with spin–orbit coupling (methods run: r²SCAN, r²SCAN+SOC) used 31 vCPU-minutes.", "A calculation may also rest on runs that weren't added for it."]}}